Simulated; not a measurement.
{"formula": "SrCaGe4", "space_group": "F-43m", "property": "Bader charges", "method": {"name": "r²SCAN, with Bader's analysis of the density", "program": "our DFT code", "known_error": "In our tests on over 100 crystals, our DFT code's and VASP's mean charges of an element differed by 0.01 e in the median, and by about 0.3 e at most, in perchlorates, where our DFT code's match a calculation with all the electrons."}, "notes": ["A Bader charge is not an oxidation state: in a salt it's usually smaller, and in an alloy it also counts how the atoms share the space.", "Our own script averages the atoms' charges, and gives any maximum of the density on a bond between two like atoms of a non-metal or metalloid to those atoms."], "caution": "The crystal's structure or ground state is in some doubt; see the notes after the results.", "structure": {"cell": {"a": 8.231}, "sites": [["Sr", "4a", 0, 0, 0], ["Ca", "4c", 0.25, 0.25, 0.25], ["Ge", "16e", 0.6142, 0.6142, 0.6142]], "relaxed_in": "r²SCAN", "starting_structure": "a calculated one from the Alexandria database"}, "values": {"mean_charges_e": {"Sr": 1.34, "Ca": 1.36, "Ge": -0.68}, "mean_basin_volumes_Å3": {"Sr": 19.9, "Ca": 15.5, "Ge": 26.0}}, "ground_state": {"method": "r²SCAN", "program": "our DFT code", "energy_above_hull_meV_per_atom": 197, "magnetic_order": "none"}, "notes_on_the_results": {"notes": ["The remaining notes are on the crystal's structure and ground state.", "In r²SCAN, a gap as narrow as this crystal's is often half the real one, or less."]}, "run_times": {"this_property": ["Our DFT code, r²SCAN single point with Bader charges (6 atoms, 7×7×7 k-mesh): 7 s on 4 vCPUs (Intel Xeon)."]}}